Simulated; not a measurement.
{"guest": "Ti", "face": "Mo(111)", "about": "Ti in place of Mo, from the face inwards. That bears on whether it gathers at the face of a growing film of Mo, or is buried in it. The face was cut from the crystal with a = 3.15 Å.", "method": "Plane-wave PAW DFT in VASP 6.6.1, with its usual datasets at 450 eV. rev-vdW-DF2 made the structures, from the proposals of the learned potential PET-MAD. RPBE, BEEF-vdW and r²SCAN+rVV10 are single points on those, with all lengths scaled to each one's own lattice. The face is an ideal one, in a small cell with no other defect, and energies are electronic unless they say otherwise. The slab is Mo36, 9.7 Å thick with its lowest 9 atoms held, in a cell of 0.52 nm² by 23.5 Å. Its k-mesh is 3×3 for structures and 5×5 for energies, which are extrapolated from a Gaussian smearing of 0.2 eV, and have a dipole correction. The slab's runs have no spin, and each state was tested for a magnet from one start in rev-vdW-DF2. As the clean slab relaxed, an atom moved by 0.34 Å from the ideal cut. Against rev-vdW-DF2's, lengths are +0.9% in RPBE, +0.6% in BEEF-vdW, +0.0% in r²SCAN+rVV10. The guest is counted from solid Ti, and the atom that it replaces from solid Mo.", "search": "One Mo atom was replaced in each of 4 of its planes. At each site, PET-MAD relaxed 32 starts up to 1.5 Å off the site, and DFT the lowest one or two that stayed within 2.4 Å of it and left the other atoms on theirs. Any structure in which whole planes of the film had slid was set aside, even if lower, since these values are for the unfaulted film. The guest may be lower between the atoms, on top of the face, or where a neighbour has filled the site, none of which is sought here, and nor is any barrier.", "known_errors": ["Our check against measurements, mostly quoted ones, had only lone atoms in pure metals, with no halogen and only two on a lattice site. It added the interstitials' zero-point energies. For the deepest H's energy against the enthalpy of solution in the bulk, in 14 cases (H), rev-vdW-DF2 was off by a mean 0.11 eV (24% of their mean size), and by 21% in the changes between them, which met our mark. The first figure is 42% in RPBE, 52% in BEEF-vdW and 23% in r²SCAN+rVV10. For the face's state against the deepest, beside the enthalpy of segregation, in 15 cases (C, S, Si and H), rev-vdW-DF2 was off by a mean 0.29 eV (23% of their mean size), and by 56% in the changes between them, which missed our mark. The first figure is 25% in RPBE, 25% in BEEF-vdW and 30% in r²SCAN+rVV10. Those on a lattice site were off by 0.70 eV (50%) and 0.75 eV (79%), against measurements that we had marked beforehand as weak.", "In random samples, the differences between a case's states and tops moved by a mean 0.01 eV (1% of their mean size) and at most 0.10 eV, in 174 cases, with two more k-points each way in rev-vdW-DF2. Lone atoms' formation energies then moved by a mean 0.01 eV (1% of their mean size) and at most 0.14 eV, in 171 cases. The Bader charges' grid wasn't tested.", "Our DFT code, a second code with its own datasets, differed on the energies between states and tops by a mean 0.02 eV (1% of their mean size) and at most 0.14 eV, in 122 cases, and in r²SCAN+rVV10 by a mean 0.02 eV (1% of their mean size) and at most 0.15 eV, in 122 cases. It didn't repeat the formation energies.", "On lattice sites, a larger slab moved those differences in rev-vdW-DF2 by a mean 0.11 eV (13% of their mean size) and at most 0.53 eV, in 18 cases, and the formation energies by a mean 0.09 eV (5% of their mean size) and at most 0.59 eV, in 20 cases.", "Between the atoms, a larger slab moved those differences in rev-vdW-DF2 by a mean 0.08 eV (4% of their mean size) and at most 0.37 eV, in 9 cases, and the formation energies by a mean 0.05 eV (4% of their mean size) and at most 0.20 eV, in 9 cases.", "With three times the starts, on the same potential, 1 of 119 states and 1 of 15 tops were new or over 0.05 eV lower."], "sites": [{"site_under_the_outermost_atoms_Å": 0.0, "the_guest_lies": "in the site", "formation_energy_eV": {"rev-vdW-DF2": -0.84, "RPBE": -0.72, "BEEF-vdW": -0.76, "r²SCAN+rVV10": -0.81, "range": "0.12 eV, 15% of their mean size", "signs": "agree"}, "energy_over_that_at_5.2_Å_eV": {"rev-vdW-DF2": -0.25, "RPBE": -0.2, "BEEF-vdW": -0.2, "r²SCAN+rVV10": -0.25, "range": "0.05 eV, 22% of their mean size", "signs": "agree"}, "in_rev-vdW-DF2": {"move_off_the_site_Å": 0.1, "height_over_the_clean_face's_outermost_atoms_Å": 0.1, "nearest_neighbours_Å": {"Mo": [2.55, 2.74, 2.74, 2.74, 3.0, 3.0, 3.0]}, "bader_charge_e": 0.83, "largest_move_of_a_film_atom_Å": 0.04, "it_and_its_neighbours_Å": "Ti 0.00 0.00 0.10; Mo 0.00 0.00 -2.45; Mo 1.30 2.25 -0.75; Mo -2.60 0.00 -0.75; Mo 1.30 -2.25 -0.75; Mo -1.27 2.21 -1.48; Mo 2.55 0.00 -1.48; Mo -1.27 -2.21 -1.48"}}, {"site_under_the_outermost_atoms_Å": 0.7, "the_guest_lies": "in the site", "formation_energy_eV": {"rev-vdW-DF2": -0.49, "RPBE": -0.39, "BEEF-vdW": -0.47, "r²SCAN+rVV10": -0.42, "range": "0.10 eV, 23% of their mean size", "signs": "agree"}, "energy_over_that_at_5.2_Å_eV": {"rev-vdW-DF2": 0.1, "RPBE": 0.13, "BEEF-vdW": 0.09, "r²SCAN+rVV10": 0.15, "range": "0.06 eV, 51% of their mean size", "signs": "agree"}, "in_rev-vdW-DF2": {"move_off_the_site_Å": 0.02, "height_over_the_clean_face's_outermost_atoms_Å": -0.71, "nearest_neighbours_Å": {"Mo": [2.66, 2.68, 2.68, 2.68, 2.75, 2.75, 2.75, 3.09, 3.09, 3.09]}, "bader_charge_e": 0.84, "largest_move_of_a_film_atom_Å": 0.08, "it_and_its_neighbours_Å": "Ti 0.00 0.00 -0.71; Mo 0.00 0.00 -3.37; Mo 1.28 2.21 -1.50; Mo 1.28 -2.21 -1.50; Mo -2.56 0.00 -1.50; Mo 2.65 0.00 0.01; Mo -1.33 2.30 0.01; Mo -1.33 -2.30 0.01; Mo -1.28 2.22 -2.43; Mo -1.28 -2.22 -2.43; Mo 2.57 0.00 -2.43"}}, {"site_under_the_outermost_atoms_Å": 2.5, "the_guest_lies": "in the site", "formation_energy_eV": {"rev-vdW-DF2": -0.65, "RPBE": -0.57, "BEEF-vdW": -0.62, "r²SCAN+rVV10": -0.63, "range": "0.08 eV, 13% of their mean size", "signs": "agree"}, "energy_over_that_at_5.2_Å_eV": {"rev-vdW-DF2": -0.06, "RPBE": -0.04, "BEEF-vdW": -0.06, "r²SCAN+rVV10": -0.06, "range": "0.02 eV, of values near zero", "signs": "agree"}, "in_rev-vdW-DF2": {"move_off_the_site_Å": 0.02, "height_over_the_clean_face's_outermost_atoms_Å": -2.47, "nearest_neighbours_Å": {"Mo": [2.49, 2.72, 2.73, 2.73, 2.73, 2.75, 2.75, 2.75, 3.1, 3.1, 3.1, 3.14, 3.14, 3.14]}, "bader_charge_e": 1.04, "largest_move_of_a_film_atom_Å": 0.01, "it_and_its_neighbours_Å": "Ti 0.00 0.00 -2.47; Mo 0.00 0.00 0.01; Mo 0.00 0.00 -5.19; Mo 1.29 -2.24 -3.36; Mo 1.29 2.24 -3.36; Mo -2.58 0.00 -3.36; Mo 2.56 0.00 -1.46; Mo -1.28 -2.22 -1.46; Mo -1.28 2.22 -1.46; Mo 1.28 -2.22 -0.74; Mo -2.57 0.00 -0.74; Mo 1.28 2.22 -0.74; Mo 2.58 0.00 -4.26; Mo -1.29 -2.23 -4.26; Mo -1.29 2.23 -4.26"}}, {"site_under_the_outermost_atoms_Å": 5.2, "the_guest_lies": "in the site", "formation_energy_eV": {"rev-vdW-DF2": -0.59, "RPBE": -0.53, "BEEF-vdW": -0.56, "r²SCAN+rVV10": -0.56, "range": "0.06 eV, 11% of their mean size", "signs": "agree"}, "in_rev-vdW-DF2": {"move_off_the_site_Å": 0.01, "height_over_the_clean_face's_outermost_atoms_Å": -5.19, "nearest_neighbours_Å": {"Mo": [2.65, 2.73, 2.74, 2.74, 2.74, 2.74, 2.74, 2.74, 3.16, 3.16, 3.16, 3.18, 3.18, 3.18]}, "bader_charge_e": 1.03, "largest_move_of_a_film_atom_Å": 0.01, "it_and_its_neighbours_Å": "Ti 0.00 0.00 -5.19; Mo 0.00 0.00 -7.84; Mo 0.00 0.00 -2.46; Mo 1.29 -2.23 -6.11; Mo -2.58 0.00 -6.11; Mo 1.29 2.23 -6.11; Mo 2.58 0.00 -4.27; Mo -1.29 2.24 -4.27; Mo -1.29 -2.24 -4.27; Mo 1.29 2.23 -3.35; Mo 1.29 -2.23 -3.35; Mo -2.57 0.00 -3.35; Mo -1.28 2.22 -7.07; Mo -1.28 -2.22 -7.07; Mo 2.57 0.00 -7.07"}}], "run_times": ["rev-vdW-DF2 single points on a crystal at several volumes in VASP, 2 runs (1 to 2 atoms): 353 to 539 s each on 16 vCPUs (AMD EPYC).", "RPBE single points on a crystal at several volumes in VASP, 2 runs (1 to 2 atoms): 25 to 63 s each on 16 vCPUs (AMD EPYC).", "BEEF-vdW single points on a crystal at several volumes in VASP, 2 runs (1 to 2 atoms): 420 to 542 s each on 16 vCPUs (AMD EPYC).", "r²SCAN+rVV10 single points on a crystal at several volumes in VASP, 2 runs (1 to 2 atoms): 94 to 160 s each on 16 vCPUs (AMD EPYC).", "a search with the learned potential PET-MAD, 5 runs (36 atoms): 18 to 39 s each on 16 vCPUs (AMD EPYC, Intel Xeon).", "rev-vdW-DF2 relaxation of a slab in VASP, with the learned potential PET-MAD choosing the steps, 6 runs (36 atoms): 358 to 806 s each on 16 vCPUs (AMD EPYC, Intel Xeon).", "rev-vdW-DF2 single point on a slab in VASP, with Bader's charges by critic2, 5 runs (36 atoms): 460 to 712 s each on 16 vCPUs (AMD EPYC, Intel Xeon).", "RPBE, BEEF-vdW and r²SCAN+rVV10 single points on a slab in VASP, 5 runs (36 atoms): 1,402 to 3,218 s each on 16 vCPUs (AMD EPYC, Intel Xeon).", "rev-vdW-DF2 test for spin in VASP, 5 runs (36 atoms): 1,142 to 8,390 s each on 16 vCPUs (AMD EPYC)."]}